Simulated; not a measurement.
{"material": "A free film of wurtzite (P6₃mc) ZnO with (0001) faces, 10 layers of cations thick, in a 2×2 cell, at its crystal's own lattice, with 1 × (O²⁻ added on the polarisation's positive face and O²⁻ taken off on its negative one) in the cell", "series": ["A free film of wurtzite (P6₃mc) ZnO with (0001) faces, in a 2×2 cell, at its crystal's own lattice, with 1 × (O²⁻ added on the polarisation's positive face and O²⁻ taken off on its negative one) in the cell. What changes is the thickness.", "A free film of wurtzite (P6₃mc) ZnO with (0001) faces, 10 layers of cations thick, in a 2×2 cell, at its crystal's own lattice. What changes is what cancels the polarisation's bound charge."], "method": "Plane-wave PAW DFT in VASP 6.6.1, with static nuclei and a 600 eV cutoff, on a neutral periodic film of Zn40O40 with 14 Å of vacuum and a dipole correction. It was cut from the crystal's r²SCAN+rVV10 structure (indexed on a cell of 3.231, 3.231 and 5.200 Å at 90.0°, 90.0° and 120.0°), with a face of 6.461 × 6.461 Å at 60.0°. Energies are on a 3×3 k-mesh. There is no vibrational energy, substrate or electrode. The learned potential PET-MAD, with an electrostatic term of ours, relaxed 738 arrangements of a face on 1 cut of the crystal, with the inside held, and then 22 whole films. With its steps, r²SCAN+rVV10 relaxed 2 structures, and this is the lowest that keeps the phase. The others ended +0.07 eV from it. No larger cell was searched, and no other phase unless the film fell into it. Its cations were cut only as they can be in the face's smallest cell. Every atom was free, with no symmetry. The other functionals' values are single points on that structure and on its crystal's. By our own marks, a film keeps its phase if at most a twentieth of its middle layers' bonds break, as few are new, and as vectors they lie within 0.28 Å of the crystal's on average. A bond that moves by over 1.2 Å counts as broken.", "known_errors": ["We have no measured energy for this sort of ending.", "The crystals' ionisation energies in HSE06, one-shot or self-consistent, against 9 from photoemission on oxides and GaN: 7% off on average (our mark is 10%), and 3 are too large in size; the changes between them are 71% off (mark 50%), and 24 of 27 go the right way. This missed our marks.", "A search with twice the effort, from another seed, found a lower form, by over 0.02 J/m², in 3 of 34 films with an ending or moved ions that keep their phase. The largest gain was 0.09 J/m², or 8% of their mean surface energy.", "The records give the forms so found, but a film with no such start may have missed as much.", "In PBEsol, Quantum ESPRESSO's energies for each area differ from VASP's by 1.1% on average, in 82 of our bare films.", "On average over the 27 of our bare ZnO films that had both, one-shot HSE06 differs from self-consistent HSE06 by 0.4% in the energy for each area, +0.32 eV (+5.0%) in the ionisation energy and +0.09 eV (+3.4%) in the gap."], "doubts": ["Some of these results are doubtful; see the notes after them."], "thickness_at_the_crystal's_density_nm": 2.6, "r²SCAN+rVV10_phase": "Of the 80 bonds that its middle has as cut, it has broken 0, and it has made 0 new. As vectors they lie 0.02 Å from the crystal's. The coordination there is 4.0. So it keeps its phase.", "energies": {"about": "The film's energy over that of its crystal, for the area of its two faces, so it's their mean.", "surface_energy_J_per_m2": {"r²SCAN+rVV10": 1.78, "r²SCAN": 1.589, "PBEsol": 1.448, "LDA": 1.647, "spread_as_percent_of_the_main_value": 19}, "the_compound's_usual_phase": "wurtzite (P6₃mc)", "the_film's_energy_over_that_phase's_crystal_meV_per_cation": {"r²SCAN+rVV10": 200.8, "r²SCAN": 179.2, "PBEsol": 163.4, "LDA": 185.9}, "energy_of_the_change_from_the_bare_film_eV": {"for": "each pair of charges", "r²SCAN+rVV10": -1.69, "r²SCAN": -1.893, "PBEsol": -1.588, "LDA": -0.98, "methods_agree_on_the_sign": "yes"}}, "r²SCAN+rVV10_stress": {"about": "The film's stress beyond its crystal's, as the mean of its two faces. It's positive where a face would shrink, and x is along the cell's first axis.", "surface_stress_N_per_m": {"xx": 0.47, "yy": 0.47, "xy": -0.01}}, "r²SCAN+rVV10_polarisation": {"the_crystal's_bound_charge_by_formal_charges": "1.92 e on each face of the cell (85 μC/cm²), positive on the top", "opposite_charge_of_the_moved_ions_e": 2, "cations'_mean_shift_against_the_anions_along_x_y_and_the_normal_A": {"in_the_crystal": [0.0, 0.0, 0.624], "in_the_film's_middle": [0.0, 0.0, 0.637]}, "about_that_shift": "The film's is the crystal's, plus the mean change in each middle cation's offset from the centre of the 5 anions that are its nearest in the unstrained crystal.", "that_shift_in_the_middle_along_the_crystal's_as_percent_of_it": 102}, "levels_eV": {"the_top's_vacuum_over_the_bottom's": {"r²SCAN+rVV10": 0.26, "r²SCAN": 0.32, "PBEsol": -0.02, "LDA": -0.06}, "a_triplet's_energy_over_this_state_in_r²SCAN+rVV10": "about 1.9. "}, "r²SCAN+rVV10_structure": {"about": "Coordinations are Hoppe's effective ones, with their weighted bond lengths. An anion's charge is Bader's, with its hydrogens'. A face's anions are those down to 1.2 Å under its outer layer of cations.", "space_group_within_0.05_A": "P3m1", "its_cut_leaves_two_like_faces": false, "the_crystal": {"coordination": 4.0, "bond_A": 1.969, "bader_charge_e": 1.27, "anions": ["8 O on 4 cations at 1.97 Å, -1.27 e"]}, "layers_of_cations_from_the_top": {"coordination": [3.7, 4.0, 4.0, 4.0, 4.0, 4.0, 4.0, 4.0, 4.0, 3.2], "bond_A": [1.987, 1.977, 1.971, 1.97, 1.97, 1.97, 1.971, 1.971, 1.969, 1.899], "bader_charge_e": [1.24, 1.26, 1.27, 1.27, 1.27, 1.27, 1.27, 1.27, 1.27, 1.21]}, "spacings_between_them_A": [2.604, 2.598, 2.606, 2.605, 2.604, 2.606, 2.608, 2.606, 2.604], "their_changes_from_the_crystal's_percent": [0.1, -0.1, 0.2, 0.2, 0.2, 0.2, 0.3, 0.2, 0.2], "each_face's_anions_and_any_foreign_ones_inside": {"top": ["1 O on 3 cations at 1.98 Å, -1.17 e", "4 O on 4 cations at 1.99 Å, -1.26 e"], "bottom": ["3 O on 3 cations at 1.87 Å, -1.20 e"]}, "cell_A": [[6.461, 0.0, 0.0], [3.231, 5.596, 0.0], [0.0, 0.0, 39.2]], "fractional_positions": {"O": "0.5018 0.4971 0.8216; 0.1685 0.1637 0.7845; 0.1647 0.6656 0.7717; 0.6703 0.1601 0.7717; 0.6704 0.6656 0.7717; 0.3288 0.3237 0.7087; 0.8483 0.3237 0.7087; 0.3289 0.8431 0.7087; 0.8353 0.8302 0.7070; 0.1716 0.6625 0.6421; 0.6672 0.6625 0.6421; 0.6672 0.1670 0.6421; 0.1687 0.1640 0.6408; 0.8358 0.8308 0.5757; 0.3363 0.8297 0.5752; 0.8348 0.3313 0.5752; 0.3362 0.3312 0.5752; 0.1703 0.1635 0.5089; 0.6706 0.1629 0.5089; 0.1697 0.6639 0.5089; 0.6707 0.6640 0.5089; 0.8385 0.3288 0.4424; 0.3384 0.3288 0.4424; 0.3384 0.8289 0.4424; 0.8385 0.8288 0.4424; 0.6726 0.1615 0.3760; 0.6726 0.6615 0.3760; 0.1727 0.6615 0.3760; 0.1726 0.1616 0.3757; 0.8395 0.8279 0.3095; 0.3399 0.8270 0.3094; 0.3400 0.3284 0.3093; 0.8384 0.3284 0.3093; 0.1722 0.1620 0.2438; 0.1696 0.6634 0.2427; 0.6736 0.6633 0.2426; 0.6737 0.1590 0.2426; 0.8445 0.3263 0.1784; 0.3353 0.8354 0.1784; 0.3354 0.3263 0.1784", "Zn": "0.3515 0.7977 0.7949; 0.8024 0.3469 0.7949; 0.3515 0.3470 0.7949; 0.8351 0.8305 0.7781; 0.1687 0.1634 0.7317; 0.1737 0.6610 0.7218; 0.6661 0.1686 0.7218; 0.6662 0.6611 0.7218; 0.3326 0.3277 0.6584; 0.8408 0.3278 0.6584; 0.3326 0.8360 0.6584; 0.8353 0.8307 0.6570; 0.1705 0.6633 0.5918; 0.6685 0.6635 0.5918; 0.6683 0.1655 0.5918; 0.1691 0.1640 0.5908; 0.8371 0.8303 0.5254; 0.3374 0.8296 0.5250; 0.8364 0.3306 0.5250; 0.3372 0.3304 0.5250; 0.1719 0.1619 0.4587; 0.6720 0.1618 0.4587; 0.6720 0.6621 0.4586; 0.1717 0.6621 0.4586; 0.8396 0.3280 0.3922; 0.3390 0.3280 0.3922; 0.8392 0.8282 0.3922; 0.3390 0.8287 0.3922; 0.6726 0.1616 0.3258; 0.1731 0.6612 0.3258; 0.6726 0.6611 0.3258; 0.1727 0.1614 0.3253; 0.8390 0.8285 0.2594; 0.3373 0.8319 0.2591; 0.3374 0.3268 0.2591; 0.8421 0.3269 0.2591; 0.2200 0.6385 0.1931; 0.6476 0.6385 0.1931; 0.6478 0.2106 0.1931; 0.1719 0.1626 0.1916"}}, "notes_on_the_results": {"doubts": ["The relaxation of the film didn't fully settle, and a force of 0.04 eV/Å is left.", "The gap of the film is closed in r²SCAN+rVV10, so electrons may have moved between its faces or into empty states. Its k-mesh is then too coarse, so its energies and the vacuum's step are unsure, and no band edge is given."]}, "run_times": ["a crystal's r²SCAN+rVV10 relaxation in VASP, with steps from PET-MAD (4 atoms): 283 s on 8 vCPUs (AMD EPYC).", "a search of the faces with the learned potential PET-MAD, 5 runs (20 to 80 atoms): 156 to 325 s each on 16 vCPUs (AMD EPYC, Intel Xeon).", "a film's r²SCAN+rVV10 relaxation in VASP, with steps from PET-MAD, 3 runs (80 atoms): 4,154 to 7,032 s each on 32 vCPUs (AMD EPYC).", "relaxations with the learned potential PET-MAD (80 atoms): 30 s on 8 vCPUs (Intel Xeon).", "a film's single points in VASP, in r²SCAN+rVV10, r²SCAN, PBEsol and the LDA, with Bader's charges by critic2 (80 atoms): 9,676 s on 32 vCPUs (Intel Xeon).", "a film's r²SCAN+rVV10 single point in VASP, as a triplet (80 atoms): 5,368 s on 32 vCPUs (Intel Xeon).", "a crystal's single points in VASP, in r²SCAN+rVV10, r²SCAN, PBEsol and the LDA, with Bader's charges by critic2 (16 atoms): 358 s on 16 vCPUs (Intel Xeon).", "a crystal's single points in VASP, in r²SCAN+rVV10, r²SCAN, PBEsol and the LDA, with Bader's charges by critic2, 2 runs (4 atoms): 164 to 258 s each on 8 vCPUs (AMD EPYC).", "a film's relaxation in VASP, with steps from PET-MAD, with no result: 3,206 s on 16 vCPUs (AMD EPYC).", "a film's r²SCAN+rVV10 relaxation in VASP, with steps from PET-MAD, 3 runs (20 atoms): 825 to 2,782 s each on 16 vCPUs (AMD EPYC).", "a film's single points in VASP, in r²SCAN+rVV10, r²SCAN, PBEsol and the LDA, with Bader's charges by critic2 (20 atoms): 1,555 s on 16 vCPUs (Intel Xeon).", "a film's r²SCAN+rVV10 single point in VASP, as a triplet (20 atoms): 1,450 s on 16 vCPUs (AMD EPYC).", "a crystal's one-shot HSE06 single point in VASP, after one in r²SCAN+rVV10 (4 atoms): 370 s on 8 vCPUs (AMD EPYC).", "a crystal's one-shot HSE06 single point in VASP, after one in r²SCAN+rVV10 (16 atoms): 521 s on 16 vCPUs (AMD EPYC)."]}